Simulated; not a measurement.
{"material": "Au(111) on HfN(001) (rock salt structure)", "family": "metal films on conducting carbides and nitrides", "design": {"metal": "Au(111)", "substrate": "HfN(001)"}, "interface": "Au(111) on HfN(001) (rock salt structure)", "metal_structure": "fcc", "model": "A clean film on a clean face, at 0 K. It is strained to a common cell with at least six of its atoms to a layer, and never to a smaller one or a multiple of that, even where the two lattices match, so it usually meets the face at many different sites. The work of adhesion is the work to part them, or twice the metal's surface energy if that is less. The contact angle follows from it by the Young–Dupré equation.", "method": "r²SCAN+rVV10 with PAW at 450 eV, in the DFT code. The learned potential PET-MAD searched for the face's reconstruction and the film's placing, and DFT relaxed the lowest that it found, with the ceramic's lower half held and the film's outer layers rigid. There is no dipole correction. Each material's crystal and surface energy, and an insulator's band edges, were calculated once beforehand, and aren't among this design's timed runs.", "check_against_measurements": {"summary": "The work of adhesion was compared with published wetting, mostly read at second hand (Samsonov 1980, Xiao 1996, Nicholas 1998, Frage 2002, and others). Nearly all is of liquid drops, whose works were divided by 0.78, the median ratio of the liquids' measured tensions to the calculated surface energies. Only six pairs on these crystals were scored, too few for a verdict. Changes between Ag, Cu, Co and Ni on TiN were 0.89 J/m² off, against 1.68 for predicting none. The one change of substrate was 2.7 J/m² off, against a single doubtful angle for Co on ZrN, so the least change is supported only for a change of metal. On TiN and TiC, Ag, Cu, Co and Sn came out 0.5 to 1.2 J/m² too high. Pairs that reacted in the laboratory or were disputed were left out, though some are allowed here, such as Co on TiC. The angle was not scored, and the height is unchecked. Those six are all on the rock salt structure. Two that were found later, Cu on Mo₂C and Ag on Ti₂SnC, were missed by 0.1 and 0.2 J/m². The second was calculated to wet fully, so its value is just twice silver's surface energy. The other structures are unchecked, as are films of Sb, Bi and compounds.", "properties": {"work of adhesion": {"bar": "missed, with an error in a change of 1.30 J/m² where at most 0.45 was allowed, on 4 independent changes where 8 were needed", "least_change_taken_as_resolved": "1.5 J/m²"}}}, "known_limit": "The work to part is the strained film's, while the metal's surface energy is the unstrained one. The contact angle, the cap on the work of adhesion and any interface energy therefore mix the two, and may be biased where the strain changes the film's area by over 5%, as it does in this cell. The size of that bias wasn't calculated.", "work_of_adhesion_J_per_m2": 2.45, "work_to_part_J_per_m2": 2.79, "work_to_part_before_sides_relax_J_per_m2": 3.66, "work_to_part_by_PET_MAD_J_per_m2": 1.71, "contact_angle_degrees": 0, "metal_surface_energy_J_per_m2": 1.22, "ceramic_surface_energy_mean_of_both_faces_J_per_m2": 2.04, "first_layer_above_highest_ceramic_atom_angstrom": 2.56, "first_layer_to_nearest_ceramic_atom": {"Au–N": {"least_angstrom": 2.95, "mean_angstrom": 3.18}, "Au–Hf": {"least_angstrom": 2.74, "mean_angstrom": 2.89}}, "in_the_top_angstrom_of_a_cell_of_the_bare_face": "1 N and 1 Hf", "area_angstrom2": 101.9, "film_principal_strains": [-0.0151, -0.0523], "angle_as_laid_between_film_shortest_in_plane_bond_and_face_shortest_repeat_degrees": 4.4, "k_mesh": [3, 3, 1], "structure_relaxed_by_PET_MAD": {"cell_angstrom": [[3.193, 9.578, 0.0], [-9.578, 3.193, 0.0], [0.0, 0.0, 28.222]], "elements": ["N", "N", "N", "N", "N", "N", "N", "N", "N", "N", "Hf", "Hf", "Hf", "Hf", "Hf", "Hf", "Hf", "Hf", "Hf", "Hf", "N", "N", "N", "N", "N", "N", "N", "N", "N", "N", "Hf", "Hf", "Hf", "Hf", "Hf", "Hf", "Hf", "Hf", "Hf", "Hf", "N", "N", "N", "N", "N", "N", "N", "N", "N", "N", "Hf", "Hf", "Hf", "Hf", "Hf", "Hf", "Hf", "Hf", "Hf", "Hf", "N", "N", "N", "N", "N", "N", "N", "N", "N", "N", "Hf", "Hf", "Hf", "Hf", "Hf", "Hf", "Hf", "Hf", "Hf", "Hf", "Au", "Au", "Au", "Au", "Au", "Au", "Au", "Au", "Au", "Au", "Au", "Au", "Au", "Au", "Au", "Au", "Au", "Au", "Au", "Au", "Au", "Au", "Au", "Au", "Au", "Au", "Au", "Au", "Au", "Au", "Au", "Au", "Au", "Au", "Au", "Au", "Au", "Au", "Au", "Au", "Au", "Au", "Au", "Au", "Au", "Au", "Au", "Au", "Au", "Au", "Au", "Au", "Au", "Au", "Au", "Au", "Au", "Au", "Au", "Au"], "positions_angstrom": [[-4.789, 4.788, 5.5], [-4.789, 7.981, 5.5], [-4.789, 11.174, 5.5], [-1.596, 4.788, 5.5], [-1.596, 7.981, 5.5], [-1.596, 11.174, 5.5], [-7.982, 4.788, 5.5], [-7.982, 7.981, 5.5], [1.596, 7.981, 5.5], [-1.596, 1.596, 5.5], [-6.385, 3.192, 5.663], [-6.385, 6.385, 5.663], [-6.385, 9.578, 5.663], [-3.192, 3.192, 5.663], [-3.192, 6.385, 5.663], [-3.192, 9.578, 5.663], [-6.385, 12.77, 5.663], [0.0, 3.192, 5.663], [0.0, 6.385, 5.663], [0.0, 9.578, 5.663], [-6.385, 3.193, 7.816], [-6.385, 6.385, 7.816], [-6.385, 9.578, 7.816], [-3.193, 3.193, 7.816], [-3.193, 6.385, 7.816], [-3.193, 9.578, 7.816], [0.0, 0.0, 7.816], [0.0, 3.193, 7.816], [0.0, 6.385, 7.816], [-0.0, 9.578, 7.816], [-4.789, 4.789, 7.816], [-4.789, 7.982, 7.816], [-4.789, 11.174, 7.816], [-1.596, 4.789, 7.816], [-1.596, 7.982, 7.816], [-4.789, 1.596, 7.816], [-7.982, 4.789, 7.816], [1.596, 4.789, 7.816], [1.596, 7.982, 7.816], [-1.596, 1.596, 7.816], [-4.787, 4.79, 10.207], [-4.786, 7.98, 10.205], [-4.786, 11.172, 10.203], [-1.595, 4.792, 10.205], [-1.594, 7.983, 10.207], [-4.787, 1.597, 10.205], [-7.979, 4.789, 10.191], [1.598, 4.79, 10.186], [1.598, 7.984, 10.189], [-1.595, 1.6, 10.202], [-6.384, 3.187, 10.077], [-6.378, 6.383, 10.072], [-6.378, 9.578, 10.075], [-3.194, 3.197, 10.082], [-3.193, 6.386, 10.082], [-3.193, 9.575, 10.082], [-0.001, 0.0, 10.077], [-0.01, 3.194, 10.075], [-0.01, 6.388, 10.073], [-0.004, 9.584, 10.077], [-6.391, 3.176, 12.244], [-6.4, 6.376, 12.24], [-6.396, 9.577, 12.239], [-3.193, 3.208, 12.243], [-3.19, 6.387, 12.242], [-3.187, 9.565, 12.242], [3.194, 9.578, 12.243], [0.013, 3.193, 12.239], [0.018, 6.394, 12.239], [0.011, 9.594, 12.246], [-4.784, 4.802, 12.532], [-4.779, 7.977, 12.538], [-4.779, 11.139, 12.535], [-1.605, 4.799, 12.543], [-1.6, 7.97, 12.539], [-1.596, 11.173, 12.518], [-7.979, 4.754, 12.469], [1.596, 4.786, 12.458], [1.594, 8.016, 12.465], [-1.605, 1.636, 12.532], [-7.388, 16.257, 15.127], [-7.578, 13.499, 15.198], [-4.587, 20.332, 15.226], [-4.788, 17.596, 15.247], [-9.688, 17.759, 15.125], [-9.915, 14.957, 15.136], [-10.161, 12.201, 15.146], [-7.201, 19.025, 15.101], [-11.959, 19.352, 15.098], [-12.2, 16.598, 15.136], [-12.449, 13.836, 15.122], [-9.478, 20.604, 15.121], [-4.992, 14.859, 15.223], [-14.772, 15.305, 15.193], [-11.766, 22.122, 15.115], [-6.436, 17.655, 17.766], [-6.641, 14.896, 17.78], [-6.848, 12.13, 17.793], [-3.863, 18.94, 17.788], [-8.774, 19.142, 17.773], [-8.988, 16.371, 17.781], [-9.202, 13.601, 17.792], [-6.224, 20.413, 17.777], [-11.104, 20.64, 17.766], [-11.316, 17.875, 17.773], [-11.533, 15.106, 17.776], [-8.56, 21.914, 17.775], [-13.653, 19.365, 17.789], [-13.867, 16.597, 17.792], [-14.082, 13.828, 17.782], [-5.503, 18.998, 20.355], [-5.716, 16.231, 20.355], [-5.929, 13.464, 20.355], [-6.142, 10.697, 20.355], [-7.845, 20.488, 20.355], [-8.057, 17.721, 20.355], [-8.27, 14.954, 20.355], [-8.483, 12.187, 20.355], [-10.186, 21.978, 20.355], [-10.399, 19.21, 20.355], [-10.612, 16.444, 20.355], [-10.824, 13.677, 20.355], [-12.74, 20.7, 20.355], [-12.953, 17.934, 20.355], [-13.166, 15.167, 20.355], [-7.348, 16.302, 22.722], [-7.561, 13.535, 22.722], [-4.581, 20.346, 22.722], [-4.794, 17.579, 22.722], [-9.689, 17.792, 22.722], [-9.902, 15.025, 22.722], [-10.115, 12.258, 22.722], [-7.135, 19.069, 22.722], [-12.03, 19.282, 22.722], [-12.243, 16.515, 22.722], [-12.456, 13.748, 22.722], [-9.476, 20.559, 22.722], [-5.007, 14.812, 22.722], [-14.798, 15.238, 22.722], [-11.818, 22.048, 22.722]]}, "structure_relaxed_by_DFT": {"cell_angstrom": [[3.193, 9.578, 0.0], [-9.578, 3.193, 0.0], [0.0, 0.0, 28.222]], "elements": ["N", "N", "N", "N", "N", "N", "N", "N", "N", "N", "Hf", "Hf", "Hf", "Hf", "Hf", "Hf", "Hf", "Hf", "Hf", "Hf", "N", "N", "N", "N", "N", "N", "N", "N", "N", "N", "Hf", "Hf", "Hf", "Hf", "Hf", "Hf", "Hf", "Hf", "Hf", "Hf", "N", "N", "N", "N", "N", "N", "N", "N", "N", "N", "Hf", "Hf", "Hf", "Hf", "Hf", "Hf", "Hf", "Hf", "Hf", "Hf", "N", "N", "N", "N", "N", "N", "N", "N", "N", "N", "Hf", "Hf", "Hf", "Hf", "Hf", "Hf", "Hf", "Hf", "Hf", "Hf", "Au", "Au", "Au", "Au", "Au", "Au", "Au", "Au", "Au", "Au", "Au", "Au", "Au", "Au", "Au", "Au", "Au", "Au", "Au", "Au", "Au", "Au", "Au", "Au", "Au", "Au", "Au", "Au", "Au", "Au", "Au", "Au", "Au", "Au", "Au", "Au", "Au", "Au", "Au", "Au", "Au", "Au", "Au", "Au", "Au", "Au", "Au", "Au", "Au", "Au", "Au", "Au", "Au", "Au", "Au", "Au", "Au", "Au", "Au", "Au"], "positions_angstrom": [[-4.789, 4.788, 5.5], [-4.789, 7.981, 5.5], [-4.789, 11.174, 5.5], [-1.596, 4.788, 5.5], [-1.596, 7.981, 5.5], [-1.596, 11.174, 5.5], [-7.982, 4.788, 5.5], [-7.982, 7.981, 5.5], [1.596, 7.981, 5.5], [-1.596, 1.596, 5.5], [-6.385, 3.192, 5.663], [-6.385, 6.385, 5.663], [-6.385, 9.578, 5.663], [-3.192, 3.192, 5.663], [-3.192, 6.385, 5.663], [-3.192, 9.578, 5.663], [-6.385, 12.77, 5.663], [0.0, 3.192, 5.663], [0.0, 6.385, 5.663], [0.0, 9.578, 5.663], [-6.385, 3.193, 7.816], [-6.385, 6.385, 7.816], [-6.385, 9.578, 7.816], [-3.193, 3.193, 7.816], [-3.193, 6.385, 7.816], [-3.193, 9.578, 7.816], [0.0, 0.0, 7.816], [0.0, 3.193, 7.816], [0.0, 6.385, 7.816], [0.0, 9.578, 7.816], [-4.789, 4.789, 7.816], [-4.789, 7.982, 7.816], [-4.789, 11.174, 7.816], [-1.596, 4.789, 7.816], [-1.596, 7.982, 7.816], [-4.789, 1.596, 7.816], [-7.982, 4.789, 7.816], [1.596, 4.789, 7.816], [1.596, 7.982, 7.816], [-1.596, 1.596, 7.816], [-4.79, 4.789, 10.196], [-4.789, 7.981, 10.195], [-4.788, 11.173, 10.193], [-1.594, 4.792, 10.194], [-1.593, 7.983, 10.195], [-4.788, 1.597, 10.194], [-7.981, 4.788, 10.181], [1.597, 4.79, 10.172], [1.598, 7.985, 10.18], [-1.596, 1.6, 10.192], [-6.382, 3.186, 10.058], [-6.377, 6.382, 10.056], [-6.376, 9.58, 10.057], [-3.193, 3.199, 10.057], [-3.192, 6.386, 10.056], [-3.19, 9.573, 10.057], [0.001, 0.002, 10.059], [-0.008, 3.193, 10.057], [-0.007, 6.39, 10.056], [-0.003, 9.586, 10.058], [-6.394, 3.185, 12.212], [-6.401, 6.382, 12.211], [-6.395, 9.58, 12.211], [-3.194, 3.203, 12.203], [-3.193, 6.387, 12.199], [-3.189, 9.569, 12.201], [3.194, 9.581, 12.216], [0.012, 3.195, 12.212], [0.019, 6.391, 12.212], [0.012, 9.588, 12.215], [-4.777, 4.802, 12.53], [-4.768, 7.976, 12.538], [-4.771, 11.143, 12.536], [-1.615, 4.8, 12.542], [-1.607, 7.97, 12.536], [-1.596, 11.173, 12.514], [-7.977, 4.764, 12.476], [1.597, 4.79, 12.454], [1.596, 8.01, 12.472], [-1.611, 1.634, 12.535], [-7.378, 16.268, 15.076], [-7.576, 13.517, 15.165], [-4.597, 20.343, 15.185], [-4.796, 17.581, 15.193], [-9.689, 17.761, 15.089], [-9.915, 14.958, 15.076], [-10.159, 12.199, 15.08], [-7.19, 19.026, 15.041], [-11.977, 19.338, 15.042], [-12.207, 16.59, 15.079], [-12.452, 13.827, 15.074], [-9.479, 20.595, 15.09], [-5.0, 14.821, 15.185], [-14.79, 15.264, 15.16], [-11.788, 22.094, 15.068], [-6.438, 17.666, 17.688], [-6.643, 14.908, 17.707], [-6.851, 12.14, 17.722], [-3.866, 18.948, 17.708], [-8.782, 19.148, 17.693], [-8.994, 16.379, 17.701], [-9.207, 13.61, 17.715], [-6.227, 20.422, 17.704], [-11.109, 20.646, 17.687], [-11.32, 17.88, 17.692], [-11.538, 15.11, 17.69], [-8.567, 21.918, 17.69], [-13.654, 19.372, 17.709], [-13.868, 16.603, 17.72], [-14.086, 13.833, 17.708], [-5.502, 18.996, 20.205], [-5.714, 16.229, 20.205], [-5.927, 13.462, 20.205], [-6.14, 10.695, 20.205], [-7.843, 20.486, 20.205], [-8.056, 17.719, 20.205], [-8.269, 14.952, 20.205], [-8.481, 12.185, 20.205], [-10.184, 21.976, 20.205], [-10.397, 19.209, 20.205], [-10.61, 16.442, 20.205], [-10.823, 13.675, 20.205], [-12.738, 20.699, 20.205], [-12.951, 17.932, 20.205], [-13.164, 15.165, 20.205], [-7.346, 16.3, 22.572], [-7.559, 13.533, 22.572], [-4.579, 20.344, 22.572], [-4.792, 17.577, 22.572], [-9.688, 17.79, 22.572], [-9.9, 15.023, 22.572], [-10.113, 12.256, 22.572], [-7.133, 19.067, 22.572], [-12.029, 19.28, 22.572], [-12.242, 16.513, 22.572], [-12.454, 13.746, 22.572], [-9.475, 20.557, 22.572], [-5.005, 14.81, 22.572], [-14.796, 15.236, 22.572], [-11.816, 22.047, 22.572]]}, "work_of_adhesion_is_capped": "The calculated work to part is larger than the metal's own work of cohesion, so the work of adhesion is the latter. The work to part is the interface's, and a margin of under about 0.1 J/m² doesn't settle which would break first.", "run_times": ["search of a film's placings with PET-MAD (140 atoms): 65 s on 16 vCPUs (AMD EPYC).", "r²SCAN+rVV10 relaxation of a slab, 5 runs (60 to 140 atoms): 72 to 1,491 s each on 16 vCPUs (AMD EPYC, Intel Xeon)."]}